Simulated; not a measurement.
{"formula": "PbAsO2Cl", "space_group": "P2_12_12_1", "property": "orbital make-up of the electronic states", "method": {"name": "r²SCAN, with Löwdin's projections of the states", "program": "our DFT code", "known_error": "In our tests on 61 crystals, our DFT code and VASP agreed within 0.05 eV on a centre and 1 point on a share nine times in ten, but another choice of orbitals often changes a share by 10 to 60% of itself, and typically moves a centre by 0.1 eV, or by 0.3 for an early metal's d and 0.7 for a metal's p."}, "notes": ["Our DFT code projects the states on free atoms' orbitals, made orthogonal by Löwdin's method, and our own script averages over energy, so counts and shares are approximate.", "A shell's centre is the mean energy of the middle 80% of its filled states, over all its element's atoms, and its marks are the means around their 10% and 90% points. Its count includes its share of the bonds, so a formally empty shell has one too.", "What a shell has below the lowest energy that is counted, as in the 2s bands of N, O and F, is left out, so its count can be short.", "Energies are from the valence-band top, and states are counted down to −12 eV, or −17 for Pb 6s and As 4s. A shell may have gaps between its marks, so its centre is a mean and needn't be a level. Weight in a distant band can pull a mark far out, and the centre too.", "The shares of the highest filled and the lowest empty state are means over any states that are degenerate with them. Those within 0.3 eV can differ, since a flatter band nearby can outweigh that state.", "The rest of the states lies in shells that aren't named, such as most elements' outer s, or in no orbital, as between the atoms.", "These states are calculated without spin–orbit coupling, which would split Pb 6p.", "The remaining notes are on the crystal's structure and ground state.", "The gap in r²SCAN is typically 20 to 30% too narrow, by our tests.", "With spin–orbit coupling a gap in r²SCAN is usually too narrow, so it needn't be nearer the real one than the gap without."], "caution": "The crystal's structure or ground state is in some doubt; see the notes after the results.", "values": {"filled_shells": {"Pb 6s": {"electrons_per_atom": 1.9, "centre_eV": -5.47, "lower_mark_eV": -7.6, "upper_mark_eV": -0.5}, "Pb 6p": {"electrons_per_atom": 1.0, "centre_eV": -2.67, "lower_mark_eV": -4.8, "upper_mark_eV": -0.9}, "As 4s": {"electrons_per_atom": 1.4, "centre_eV": -6.94, "lower_mark_eV": -10.7, "upper_mark_eV": -0.5}, "As 4p": {"electrons_per_atom": 1.7, "centre_eV": -3.64, "lower_mark_eV": -6.3, "upper_mark_eV": -0.5}, "O 2p": {"electrons_per_atom": 4.9, "centre_eV": -3.08, "lower_mark_eV": -7.2, "upper_mark_eV": -0.7}, "Cl 3p": {"electrons_per_atom": 5.5, "centre_eV": -1.56, "lower_mark_eV": -3.1, "upper_mark_eV": -0.5}}, "shares_within_0.3_eV_of_the_valence_band_top_percent": {"O 2p": 36, "Cl 3p": 31, "Pb 6s": 12, "As 4p": 9, "As 4s": 8, "Pb 6p": 2, "the rest": 2}, "shares_within_0.3_eV_of_the_conduction_band_bottom_percent": {"Pb 6p": 45, "As 4p": 30, "O 2p": 6, "Cl 3p": 3, "As 4s": 1, "Pb 6s": 1, "the rest": 15}, "shares_of_the_highest_filled_state_percent": {"Cl 3p": 37, "O 2p": 32, "Pb 6s": 14, "As 4p": 8, "As 4s": 6, "Pb 6p": 1, "the rest": 1}, "shares_of_the_lowest_empty_state_percent": {"Pb 6p": 45, "As 4p": 30, "O 2p": 5, "Cl 3p": 2, "As 4s": 1, "Pb 6s": 1, "the rest": 17}}, "structure": {"cell": {"a": 7.007, "b": 9.985, "c": 11.449}, "sites": [["Pb", "4a", 0.0751, 0.0021, 0.4914], ["Pb", "4a", 0.1611, 0.3364, 0.7147], ["As", "4a", 0.0813, 0.6191, 0.4659], ["As", "4a", 0.1982, 0.3074, 0.1995], ["O", "4a", 0.0337, 0.7458, 0.3533], ["O", "4a", 0.1605, 0.4738, 0.1581], ["O", "4a", 0.1657, 0.745, 0.5709], ["O", "4a", 0.2016, 0.4268, 0.9051], ["Cl", "4a", 0.0663, 0.7652, 0.0314], ["Cl", "4a", 0.1551, 0.0203, 0.7587]], "relaxed_in": "r²SCAN", "starting_structure": "a measured one from the Crystallography Open Database"}, "ground_state": {"method": "r²SCAN", "program": "our DFT code", "energy_above_hull_meV_per_atom": 0, "magnetic_order": "none"}, "notes_on_the_results": {"notes": ["The remaining notes are on the crystal's structure and ground state.", "The ground state's band edges weren't searched for again with spin–orbit coupling, so its gap with that may be too wide."]}, "run_times": {"this_property": ["Our DFT code, r²SCAN single point with density of states (40 atoms, 36 k-points, 240-point k-mesh for the density of states): 4.0 min on 16 vCPUs (AMD EPYC)."]}}